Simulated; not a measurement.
{"formula": "GaAlS2", "space_group": "C2/c", "property": "relaxed structure and formation energy", "method": {"name": "r²SCAN+rVV10", "program": "dft"}, "notes": ["The hull is built from a list of measured and predicted phases of these elements, in the same method. Most of those were relaxed by a learned potential and then loosely by DFT, which in a few left the potential's cell as it was.", "A label such as Ga1 counts that element's sites, in the structure's order.", "Our list of phases has no other structure of this formula, so none was compared.", "The gap in r²SCAN+rVV10 is typically 20 to 30% too narrow, by our tests."], "structure": {"cell": {"a": 10.19, "b": 10.143, "c": 14.58, "beta": 98.09}, "sites": [["Ga", "8f", 0.0732, 0.2166, 0.384], ["Ga", "8f", 0.2341, 0.111, 0.8806], ["Al", "8f", 0.1026, 0.1981, 0.6603], ["Al", "8f", 0.1423, 0.4471, 0.8409], ["S", "4e", 0, 0.4249, 0.25], ["S", "4e", 0, 0.9387, 0.25], ["S", "8f", 0.0519, 0.3083, 0.9354], ["S", "8f", 0.2275, 0.0894, 0.5691], ["S", "8f", 0.2457, 0.1838, 0.2458]], "relaxed_in": "r²SCAN+rVV10", "before_relaxation": {"source": "a calculated one from the Alexandria database", "space_group": "C2/c", "cell": {"a": 10.345, "b": 10.289, "c": 14.877, "beta": 99.24}, "sites": [["Ga", "8f", 0.0779, 0.2283, 0.3838], ["Ga", "8f", 0.235, 0.1061, 0.8828], ["Al", "8f", 0.1003, 0.19, 0.6625], ["Al", "8f", 0.1449, 0.4391, 0.8382], ["S", "4e", 0, 0.4327, 0.25], ["S", "4e", 0, 0.9464, 0.25], ["S", "8f", 0.0556, 0.3017, 0.9316], ["S", "8f", 0.2212, 0.0796, 0.5724], ["S", "8f", 0.2458, 0.1912, 0.2467]]}}, "values": {"formation_energy_eV_per_atom": -0.814, "energy_above_hull_meV_per_atom": 167, "cohesive_energy_eV_per_atom": 4.05, "band_gap_eV": 1.89, "gap_is_direct": false, "least_direct_gap_eV": 1.96, "density_g_per_cm3": 2.86, "volume_Å3_per_atom": 23.31, "magnetic_order": "none", "dimensions_of_bonding": 3, "is_polar": false, "nearest_neighbours_Å": {"Al–S": 2.24, "Ga–S": 2.81}, "neighbours": {"Ga1": "5 S at 2.84 to 3.22 Å [2 more S at 3.45 to 3.54 Å]", "Ga2": "4 S (3 at 2.81 to 2.92 and 1 at 3.31 Å) [GaS₄, all to one side, with angles of 77 to 166°; 1 more S at 3.43 Å]", "Al1 and Al2": "4 S at 2.24 to 2.26 Å [AlS₄ tetrahedron, angles 103 to 118°]", "S1, S2 and S5": "2 Al at 2.24 to 2.26 Å (104 to 109° apart) and 2 Ga at 2.81 to 2.90 Å", "S3": "2 Al at 2.25 and 2.26 Å (104° apart) and 3 Ga (1 at 2.92, 1 at 3.22 and 1 at 3.31 Å)", "S4": "2 Al at 2.25 Å (108° apart) and 2 Ga at 2.84 and 3.20 Å"}, "shortest_distances_of_other_pairs_Å": {"Ga–Al": 3.42, "Al–Al": 3.55, "Ga–Ga": 3.71}, "lowest_mixture_of_other_formulas": [{"formula": "Al2S3", "space_group": "I4_1/amd", "share_of_atoms": 0.625, "formation_energy_eV_per_atom": -1.26, "structure_is_from": "the Materials Project"}, {"formula": "GaS", "space_group": "P6_3/mmc", "share_of_atoms": 0.25, "formation_energy_eV_per_atom": -0.774, "structure_is_from": "the Materials Project"}, {"formula": "Ga", "share_of_atoms": 0.125}], "energy_above_that_mixture_meV_per_atom": 167}, "notes_on_the_results": {"notes": ["DFT reaches this structure both by itself and after a learned potential has taken the relaxation's first steps. No distortion of lower symmetry was looked for, except any that an order of spins or orbitals brings, so the crystal may be unstable against one.", "Through its 5 S, Ga1 shares edges with 1 Ga and 3 Al, and corners with 4 Ga (Ga–S–Ga 73 to 119°) and 4 Al. Through its 4 S, Ga2 shares edges with 1 Ga and 3 Al, and corners with 4 Ga (Ga–S–Ga 73 to 160°) and 2 Al. Through its 4 S, Al1 shares edges with 4 Ga, and corners with 1 Ga and 4 Al (Al–S–Al 104 to 108°). Through its 4 S, Al2 shares edges with 2 Ga, and corners with 5 Ga and 4 Al (Al–S–Al 104 to 109°).", "The formation energy is relative to α-Ga, fcc Al and orthorhombic S₈.", "No moments survive from a start with parallel spins.", "The band gap is indirect, from Γ to a point near k = (0.28, 0, −0.44). At their nearest, the two edges' k-points lie 0.24 Å⁻¹ apart. The least direct gap lies at a point near k = (0, 0.22, 0). Here k is in the reciprocal axes of the conventional cell."], "on_the_method": {"known_error": "On compounds with a large volume per atom in our tests, it missed measured formation enthalpies by 0.06 eV per atom and volumes by 1.7% on average. Its competing phases and elements may have used any of our builds. Put on one zero, their energies agreed within 0.13 meV per atom in nine of ten, but about one magnetic run in fifty ended in another state."}}, "run_times": {"relaxation_and_ground_state": ["The learned potential PET-MAD, first guess at the structure, which DFT may not use (32 atoms): 13 s on 4 vCPUs (AMD EPYC).", "r²SCAN+rVV10 single point, 2 runs (32 atoms, 16 k-points, spin-polarised): 13 to 16 s each on 16 vCPUs (AMD EPYC).", "r²SCAN+rVV10 relaxation, 3 runs (32 atoms): from 13 s (9 k-points, 5 steps) to 24 s (16 k-points, 9 steps) on 16 vCPUs (AMD EPYC), summing to 59 s.", "r²SCAN+rVV10 single point with band energies, 3 runs (32 atoms, 16 k-points): from 11 s (bands at 9 k-points) to 20 s (bands at 52 k-points) on 16 vCPUs (AMD EPYC), summing to 49 s.", "Together these used 37 vCPU-minutes."]}}